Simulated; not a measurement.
{"material": "amorphous Mg₀.₉Al₀.₁O₀.₆₄N₀.₂₇ on 4H-SiC", "family": "amorphous insulators on GaN and silicon carbide", "design": {"channel": "4H-SiC", "host": "Mg", "guest": "Al", "share": 0.1, "nitrogen": 0.3}, "what": "one periodic stack of amorphous Mg₀.₉Al₀.₁O₀.₆₄N₀.₂₇ and 4H-SiC(0001), with two interfaces", "formula": "Al7Mg63C120H24N23O51Si120", "method": "Quenched from the melt with the learned potential PET-MAD, and partly relaxed in r²SCAN with the channel's inner planes held. The barriers use this stack's line-up, HSE06 edges for the channel, and dielectric-dependent PBE0 edges for the vibrating glass. The channel is two mirrored halves, whose backs are capped with hydrogen and face each other across a gap.", "check_against_measurements": {"summary": "Barriers for holes were compared with 18 photoemission values from three groups, mostly of simple oxides on GaN. A change of insulator within one group's values was 0.63 eV off, against 1.03 eV for predicting no change, but among the metal oxides alone it was hardly better than predicting no change. Barriers for electrons failed the same check (1.6 eV off, no better than no change), and oxynitrides, the interface's own dipole and the other properties are unchecked.", "properties": {"barrier for holes": {"bar": "missed, with an error in a change of 0.63 eV, where 0.5 was allowed and predicting no change gives 1.03", "least_change_taken_as_resolved": "0.65 eV"}}, "failed": {"barrier for electrons": "an error in a change of 1.63 eV, against a bar of 0.50 and 1.60 for predicting no change"}}, "known_limit": "Against 12 measured cases on GaN and SiC, ten of this method's conduction edges were within about 0.8 eV, as often high as low. MgO's was about 3 eV too low, and that of an oxide of Al and Ti 1.5 eV too high. So a change in the barrier for electrons between insulators was no better than predicting none.", "caveats": ["By our own rule, a cell is partly crystallised if its cations' strongest Bragg peak is over half a perfect crystal's. Glassy ones have 0.15 to 0.4 of it, and some lie between.", "The hybrid's gaps of these glasses can miss those of real films by about 2 eV either way. Silica's is 9.9 eV against a measured 8.9 (Afanas'ev and Stesmans, 2000), and MgO's barriers on GaN are 2.3 eV for holes and 0.1 for electrons, against a measured 1.2 and 2.8 (Supardan and colleagues, 2019)."], "why_null": "On GaN, this method put the conduction edge about 3 eV too low for MgO, and 1.5 eV too high for an oxide of Al and Ti, so it gives no barrier for electrons for insulators like those.", "quench_ps": 13.8, "partly_crystallised": false, "strongest_bragg_peak_of_the_cations": 0.324, "barriers_ev": {"electrons": null, "holes": 0.789}, "r2scan_gap_at_one_k_point_ev": 1.644, "largest_force_left_ev_angstrom": 0.097, "structure_from_learned_potential": {"lattice_angstrom": [[9.228, 5.328, 0.0], [-9.228, 5.328, 0.0], [0.0, 0.0, 47.534]], "sites_fractional": [["Si", 0.9978, 0.501, 0.5764], ["Si", 0.1653, 0.8345, 0.576], ["Si", 0.9972, 0.0013, 0.5679], ["Si", 0.1652, 0.3369, 0.5795], ["Si", 0.3272, 0.6683, 0.5795], ["Si", 0.3316, 0.1684, 0.5761], ["Si", 0.4964, 0.5047, 0.5787], ["Si", 0.6629, 0.8332, 0.5747], ["Si", 0.4993, 0.0028, 0.5773], ["Si", 0.6641, 0.336, 0.5791], ["Si", 0.8307, 0.6699, 0.5768], ["Si", 0.8337, 0.1736, 0.5785], ["C", 0.1633, 0.6683, 0.5634], ["C", 0.3305, 0.0018, 0.5632], ["C", 0.1651, 0.1707, 0.5641], ["C", 0.3285, 0.5009, 0.5646], ["C", 0.4961, 0.8335, 0.5634], ["C", 0.4974, 0.3357, 0.5642], ["C", 0.6641, 0.6674, 0.5627], ["C", 0.8311, 0.0031, 0.5631], ["C", 0.6666, 0.1704, 0.5638], ["C", 0.8312, 0.5016, 0.5638], ["C", 0.9998, 0.8354, 0.5624], ["C", 0.0014, 0.3357, 0.5641], ["Si", 0.1666, 0.6667, 0.5238], ["Si", 0.3338, 0.0005, 0.5236], ["Si", 0.1677, 0.169, 0.523], ["Si", 0.3322, 0.5005, 0.5247], ["Si", 0.4984, 0.8325, 0.524], ["Si", 0.5004, 0.334, 0.5243], ["Si", 0.6651, 0.6655, 0.5236], ["Si", 0.8318, 0.0007, 0.5227], ["Si", 0.6669, 0.168, 0.5244], ["Si", 0.8322, 0.4993, 0.5241], ["Si", 0.9999, 0.8325, 0.5224], ["Si", 0.0006, 0.3345, 0.5242], ["C", 0.1667, 0.5, 0.5104], ["C", 0.3333, 0.8333, 0.5104], ["C", 0.1667, 1.0, 0.5104], ["C", 0.3333, 0.3333, 0.5104], ["C", 0.5, 0.6667, 0.5104], ["C", 0.5, 0.1667, 0.5104], ["C", 0.6667, 0.5, 0.5104], ["C", 0.8333, 0.8333, 0.5104], ["C", 0.6667, 1.0, 0.5104], ["C", 0.8333, 0.3333, 0.5104], ["C", 0.0, 0.6667, 0.5104], ["C", 0.0, 0.1667, 0.5104], ["Si", 0.1667, 0.5, 0.4706], ["Si", 0.3333, 0.8333, 0.4706], ["Si", 0.1667, 1.0, 0.4706], ["Si", 0.3333, 0.3333, 0.4706], ["Si", 0.5, 0.6667, 0.4706], ["Si", 0.5, 0.1667, 0.4706], ["Si", 0.6667, 0.5, 0.4706], ["Si", 0.8333, 0.8333, 0.4706], ["Si", 0.6667, 1.0, 0.4706], ["Si", 0.8333, 0.3333, 0.4706], ["Si", 0.0, 0.6667, 0.4706], ["Si", 0.0, 0.1667, 0.4706], ["C", 0.1667, 0.6667, 0.4573], ["C", 0.3333, 0.0, 0.4573], ["C", 0.1667, 0.1667, 0.4573], ["C", 0.3333, 0.5, 0.4573], ["C", 0.5, 0.8333, 0.4573], ["C", 0.5, 0.3333, 0.4573], ["C", 0.6667, 0.6667, 0.4573], ["C", 0.8333, 0.0, 0.4573], ["C", 0.6667, 0.1667, 0.4573], ["C", 0.8333, 0.5, 0.4573], ["C", 0.0, 0.8333, 0.4573], ["C", 0.0, 0.3333, 0.4573], ["Si", 0.1667, 0.6667, 0.4176], ["Si", 0.3333, 0.0, 0.4176], ["Si", 0.1667, 0.1667, 0.4176], ["Si", 0.3333, 0.5, 0.4176], ["Si", 0.5, 0.8333, 0.4176], ["Si", 0.5, 0.3333, 0.4176], ["Si", 0.6667, 0.6667, 0.4176], ["Si", 0.8333, 0.0, 0.4176], ["Si", 0.6667, 0.1667, 0.4176], ["Si", 0.8333, 0.5, 0.4176], ["Si", 0.0, 0.8333, 0.4176], ["Si", 0.0, 0.3333, 0.4176], ["C", 1.0, 0.5, 0.4045], ["C", 0.1667, 0.8333, 0.4045], ["C", 0.0, 0.0, 0.4045], ["C", 0.1667, 0.3333, 0.4045], ["C", 0.3333, 0.6667, 0.4045], ["C", 0.3333, 0.1667, 0.4045], ["C", 0.5, 0.5, 0.4045], ["C", 0.6667, 0.8333, 0.4045], ["C", 0.5, 1.0, 0.4045], ["C", 0.6667, 0.3333, 0.4045], ["C", 0.8333, 0.6667, 0.4045], ["C", 0.8333, 0.1667, 0.4045], ["Si", 1.0, 0.5, 0.3646], ["Si", 0.1667, 0.8333, 0.3646], ["Si", 0.0, 0.0, 0.3646], ["Si", 0.1667, 0.3333, 0.3646], ["Si", 0.3333, 0.6667, 0.3646], ["Si", 0.3333, 0.1667, 0.3646], ["Si", 0.5, 0.5, 0.3646], ["Si", 0.6667, 0.8333, 0.3646], ["Si", 0.5, 1.0, 0.3646], ["Si", 0.6667, 0.3333, 0.3646], ["Si", 0.8333, 0.6667, 0.3646], ["Si", 0.8333, 0.1667, 0.3646], ["C", 0.1667, 0.6667, 0.3514], ["C", 0.3333, 0.0, 0.3514], ["C", 0.1667, 0.1667, 0.3514], ["C", 0.3333, 0.5, 0.3514], ["C", 0.5, 0.8333, 0.3514], ["C", 0.5, 0.3333, 0.3514], ["C", 0.6667, 0.6667, 0.3514], ["C", 0.8333, 0.0, 0.3514], ["C", 0.6667, 0.1667, 0.3514], ["C", 0.8333, 0.5, 0.3514], ["C", 0.0, 0.8333, 0.3514], ["C", 0.0, 0.3333, 0.3514], ["H", 0.1667, 0.6667, 0.3289], ["H", 0.3333, 0.0, 0.3289], ["H", 0.1667, 0.1667, 0.3289], ["H", 0.3333, 0.5, 0.3289], ["H", 0.5, 0.8333, 0.3289], ["H", 0.5, 0.3333, 0.3289], ["H", 0.6667, 0.6667, 0.3289], ["H", 0.8333, 0.0, 0.3289], ["H", 0.6667, 0.1667, 0.3289], ["H", 0.8333, 0.5, 0.3289], ["H", 0.0, 0.8333, 0.3289], ["H", 0.0, 0.3333, 0.3289], ["Si", 0.9997, 0.5014, 0.9996], ["Si", 0.168, 0.839, 0.0006], ["Si", 0.0075, 0.0058, 0.0001], ["Si", 0.1677, 0.3358, 0.0008], ["Si", 0.3296, 0.6711, 0.0024], ["Si", 0.3398, 0.1798, 0.998], ["Si", 0.5066, 0.5062, 0.001], ["Si", 0.6654, 0.8337, 0.0012], ["Si", 0.5007, 0.0041, 0.9971], ["Si", 0.6719, 0.3393, 0.0004], ["Si", 0.8367, 0.6728, 0.9983], ["Si", 0.8372, 0.168, 0.001], ["C", 0.163, 0.6687, 0.014], ["C", 0.3365, 0.0069, 0.0122], ["C", 0.1702, 0.1717, 0.0135], ["C", 0.3357, 0.5039, 0.0133], ["C", 0.4998, 0.8374, 0.0132], ["C", 0.506, 0.3398, 0.0136], ["C", 0.6713, 0.6711, 0.0136], ["C", 0.8358, 0.001, 0.0131], ["C", 0.669, 0.1689, 0.0123], ["C", 0.8368, 0.5061, 0.0127], ["C", 0.001, 0.837, 0.0131], ["C", 0.0011, 0.3364, 0.0134], ["Si", 0.1655, 0.6669, 0.0534], ["Si", 0.3343, 0.0017, 0.0522], ["Si", 0.1675, 0.1672, 0.053], ["Si", 0.3339, 0.5003, 0.0532], ["Si", 0.5, 0.8347, 0.053], ["Si", 0.5008, 0.334, 0.053], ["Si", 0.6678, 0.6672, 0.0532], ["Si", 0.8339, 0.0, 0.0531], ["Si", 0.6663, 0.1665, 0.0526], ["Si", 0.834, 0.5015, 0.0527], ["Si", 0.9999, 0.8338, 0.0529], ["Si", 0.0001, 0.3339, 0.0532], ["C", 0.1667, 0.5, 0.0661], ["C", 0.3333, 0.8333, 0.0661], ["C", 0.1667, 1.0, 0.0661], ["C", 0.3333, 0.3333, 0.0661], ["C", 0.5, 0.6667, 0.0661], ["C", 0.5, 0.1667, 0.0661], ["C", 0.6667, 0.5, 0.0661], ["C", 0.8333, 0.8333, 0.0661], ["C", 0.6667, 1.0, 0.0661], ["C", 0.8333, 0.3333, 0.0661], ["C", 0.0, 0.6667, 0.0661], ["C", 0.0, 0.1667, 0.0661], ["Si", 0.1667, 0.5, 0.1059], ["Si", 0.3333, 0.8333, 0.1059], ["Si", 0.1667, 1.0, 0.1059], ["Si", 0.3333, 0.3333, 0.1059], ["Si", 0.5, 0.6667, 0.1059], ["Si", 0.5, 0.1667, 0.1059], ["Si", 0.6667, 0.5, 0.1059], ["Si", 0.8333, 0.8333, 0.1059], ["Si", 0.6667, 1.0, 0.1059], ["Si", 0.8333, 0.3333, 0.1059], ["Si", 0.0, 0.6667, 0.1059], ["Si", 0.0, 0.1667, 0.1059], ["C", 0.1667, 0.6667, 0.1192], ["C", 0.3333, 0.0, 0.1192], ["C", 0.1667, 0.1667, 0.1192], ["C", 0.3333, 0.5, 0.1192], ["C", 0.5, 0.8333, 0.1192], ["C", 0.5, 0.3333, 0.1192], ["C", 0.6667, 0.6667, 0.1192], ["C", 0.8333, 0.0, 0.1192], ["C", 0.6667, 0.1667, 0.1192], ["C", 0.8333, 0.5, 0.1192], ["C", 0.0, 0.8333, 0.1192], ["C", 0.0, 0.3333, 0.1192], ["Si", 0.1667, 0.6667, 0.1589], ["Si", 0.3333, 0.0, 0.1589], ["Si", 0.1667, 0.1667, 0.1589], ["Si", 0.3333, 0.5, 0.1589], ["Si", 0.5, 0.8333, 0.1589], ["Si", 0.5, 0.3333, 0.1589], ["Si", 0.6667, 0.6667, 0.1589], ["Si", 0.8333, 0.0, 0.1589], ["Si", 0.6667, 0.1667, 0.1589], ["Si", 0.8333, 0.5, 0.1589], ["Si", 0.0, 0.8333, 0.1589], ["Si", 0.0, 0.3333, 0.1589], ["C", 1.0, 0.5, 0.172], ["C", 0.1667, 0.8333, 0.172], ["C", 0.0, 0.0, 0.172], ["C", 0.1667, 0.3333, 0.172], ["C", 0.3333, 0.6667, 0.172], ["C", 0.3333, 0.1667, 0.172], ["C", 0.5, 0.5, 0.172], ["C", 0.6667, 0.8333, 0.172], ["C", 0.5, 1.0, 0.172], ["C", 0.6667, 0.3333, 0.172], ["C", 0.8333, 0.6667, 0.172], ["C", 0.8333, 0.1667, 0.172], ["Si", 1.0, 0.5, 0.2119], ["Si", 0.1667, 0.8333, 0.2119], ["Si", 0.0, 0.0, 0.2119], ["Si", 0.1667, 0.3333, 0.2119], ["Si", 0.3333, 0.6667, 0.2119], ["Si", 0.3333, 0.1667, 0.2119], ["Si", 0.5, 0.5, 0.2119], ["Si", 0.6667, 0.8333, 0.2119], ["Si", 0.5, 1.0, 0.2119], ["Si", 0.6667, 0.3333, 0.2119], ["Si", 0.8333, 0.6667, 0.2119], ["Si", 0.8333, 0.1667, 0.2119], ["C", 0.1667, 0.6667, 0.2251], ["C", 0.3333, 0.0, 0.2251], ["C", 0.1667, 0.1667, 0.2251], ["C", 0.3333, 0.5, 0.2251], ["C", 0.5, 0.8333, 0.2251], ["C", 0.5, 0.3333, 0.2251], ["C", 0.6667, 0.6667, 0.2251], ["C", 0.8333, 0.0, 0.2251], ["C", 0.6667, 0.1667, 0.2251], ["C", 0.8333, 0.5, 0.2251], ["C", 0.0, 0.8333, 0.2251], ["C", 0.0, 0.3333, 0.2251], ["H", 0.1667, 0.6667, 0.2477], ["H", 0.3333, 0.0, 0.2477], ["H", 0.1667, 0.1667, 0.2477], ["H", 0.3333, 0.5, 0.2477], ["H", 0.5, 0.8333, 0.2477], ["H", 0.5, 0.3333, 0.2477], ["H", 0.6667, 0.6667, 0.2477], ["H", 0.8333, 0.0, 0.2477], ["H", 0.6667, 0.1667, 0.2477], ["H", 0.8333, 0.5, 0.2477], ["H", 0.0, 0.8333, 0.2477], ["H", 0.0, 0.3333, 0.2477], ["O", 0.1958, 0.0017, 0.8543], ["Mg", 0.1088, 0.0165, 0.736], ["N", 0.6629, 0.3408, 0.6154], ["O", 0.1643, 0.837, 0.9661], ["O", 0.1659, 0.327, 0.6155], ["Mg", 0.6584, 0.6744, 0.9349], ["Mg", 0.3295, 0.4714, 0.8958], ["Mg", 0.6986, 0.3201, 0.8903], ["O", 0.6479, 0.8902, 0.859], ["O", 0.6402, 0.9337, 0.6584], ["O", 0.9421, 0.1265, 0.859], ["Mg", 0.6989, 0.3215, 0.7157], ["Mg", 0.9962, 0.3525, 0.7004], ["N", 0.516, 0.5902, 0.7247], ["O", 0.2579, 0.7973, 0.7123], ["Mg", 0.5673, 0.5194, 0.6812], ["O", 0.756, 0.6813, 0.7598], ["Mg", 0.9924, 0.5891, 0.8745], ["Mg", 0.3906, 0.1941, 0.8362], ["Mg", 0.664, 0.5676, 0.8745], ["N", 0.1342, 0.299, 0.9073], ["Mg", 0.4203, 0.9961, 0.7218], ["O", 0.9958, 0.4964, 0.6115], ["N", 0.1863, 0.4486, 0.7247], ["O", 0.0184, 0.7106, 0.6619], ["Mg", 0.2778, 0.8667, 0.8376], ["Mg", 0.2105, 0.8911, 0.8908], ["Mg", 0.8978, 0.2351, 0.8271], ["Mg", 0.1907, 0.1715, 0.6418], ["Mg", 0.002, 0.8441, 0.9347], ["O", 0.2832, 0.3146, 0.8384], ["O", 0.9113, 0.1827, 0.6755], ["Mg", 0.6514, 0.7932, 0.7452], ["Mg", 0.4869, 0.3384, 0.629], ["N", 0.449, 0.6571, 0.9197], ["O", 0.0946, 0.488, 0.6661], ["Mg", 0.4256, 0.2042, 0.7611], ["O", 0.6614, 0.8303, 0.9665], ["Mg", 0.2057, 0.2949, 0.7972], ["Mg", 0.9126, 0.0005, 0.6851], ["Mg", 0.4773, 0.7529, 0.8812], ["Mg", 0.7191, 0.791, 0.8295], ["N", 0.9212, 0.8526, 0.8054], ["N", 0.8511, 0.2913, 0.7355], ["O", 0.5139, 0.5176, 0.9664], ["O", 0.5325, 0.6377, 0.8126], ["O", 0.6845, 0.3472, 0.9657], ["O", 0.5622, 0.1888, 0.86], ["Mg", 0.5814, 0.5029, 0.7895], ["O", 0.6719, 0.8417, 0.6092], ["Mg", 0.1769, 0.1727, 0.9386], ["O", 0.4736, 0.5689, 0.8676], ["Mg", 0.3324, 0.5156, 0.6347], ["Mg", 0.8471, 0.527, 0.9366], ["Mg", 0.4716, 0.7649, 0.7954], ["N", 0.0684, 0.1308, 0.7672], ["N", 0.3157, 0.6706, 0.6149], ["Al", 0.3942, 0.1703, 0.6862], ["O", 0.9903, 0.0059, 0.6455], ["O", 0.056, 0.3669, 0.8006], ["Al", 0.4534, 0.482, 0.8359], ["O", 0.8289, 0.8705, 0.9185], ["Mg", 0.1398, 0.6513, 0.6353], ["Mg", 0.0363, 0.306, 0.7558], ["Mg", 0.9978, 0.8284, 0.8417], ["O", 0.1663, 0.3423, 0.9661], ["O", 0.9991, 0.4958, 0.9643], ["Mg", 0.1422, 0.1716, 0.8676], ["Mg", 0.5298, 0.3634, 0.9454], ["Mg", 0.814, 0.0044, 0.6326], ["N", 0.7168, 0.2221, 0.8061], ["Mg", 0.1516, 0.8661, 0.6883], ["Mg", 0.701, 0.0837, 0.6856], ["O", 0.0133, 0.0115, 0.9653], ["O", 0.6193, 0.3883, 0.7566], ["Mg", 0.0022, 0.8381, 0.633], ["Mg", 0.4883, 0.8174, 0.9471], ["Mg", 0.8774, 0.99, 0.784], ["Mg", 0.2407, 0.6217, 0.6939], ["N", 0.8734, 0.39, 0.8554], ["O", 0.3324, 0.1352, 0.7976], ["Al", 0.6497, 0.54, 0.7356], ["N", 0.4941, 0.5118, 0.6142], ["O", 0.8185, 0.7568, 0.862], ["Mg", 0.5858, 0.7766, 0.6858], ["Mg", 0.3124, 0.4212, 0.6967], ["Mg", 0.6729, 0.6801, 0.6275], ["Al", 0.9246, 0.7302, 0.7781], ["O", 0.8463, 0.1639, 0.9658], ["Mg", 0.554, 0.0033, 0.853], ["O", 0.3758, 0.4231, 0.7742], ["N", 0.503, 0.0037, 0.9607], ["Mg", 0.9986, 0.3292, 0.6371], ["Mg", 0.1329, 0.0017, 0.7908], ["Mg", 0.8211, 0.9272, 0.8798], ["Mg", 0.9501, 0.2795, 0.8844], ["O", 0.5224, 0.0735, 0.7572], ["Mg", 0.7164, 0.0779, 0.7436], ["O", 0.821, 0.2754, 0.9162], ["Mg", 0.6618, 0.1659, 0.6281], ["O", 0.4508, 0.9221, 0.8151], ["O", 0.7282, 0.5147, 0.705], ["Mg", 0.8387, 0.5166, 0.627], ["N", 0.8435, 0.6876, 0.6116], ["N", 0.388, 0.3251, 0.6697], ["N", 0.4929, 0.0027, 0.6124], ["O", 0.994, 0.8948, 0.7045], ["N", 0.5576, 0.1527, 0.6919], ["O", 0.8379, 0.677, 0.9634], ["O", 0.331, 0.6742, 0.7659], ["O", 0.2645, 0.0276, 0.6638], ["Mg", 0.0046, 0.3288, 0.9416], ["Al", 0.6914, 0.3238, 0.8349], ["Mg", 0.0174, 0.5246, 0.816], ["O", 0.0983, 0.8481, 0.7611], ["O", 0.7054, 0.9386, 0.7141], ["O", 0.3989, 0.6107, 0.6733], ["Mg", 0.6873, 0.1816, 0.9482], ["N", 0.8413, 0.1764, 0.6136], ["N", 0.5925, 0.4269, 0.8309], ["O", 0.1583, 0.8374, 0.6109], ["Al", 0.3478, 0.5318, 0.7487], ["O", 0.9395, 0.5719, 0.7822], ["Mg", 0.8682, 0.6996, 0.6876], ["Mg", 0.7945, 0.3665, 0.7715], ["Mg", 0.3235, 0.0173, 0.9485], ["N", 0.662, 0.4706, 0.9117], ["Mg", 0.1815, 0.7178, 0.7515], ["Mg", 0.8352, 0.9856, 0.9496], ["O", 0.0866, 0.7009, 0.8398], ["O", 0.3153, 0.1138, 0.7224], ["Mg", 0.3411, 0.516, 0.9513], ["Mg", 0.3269, 0.9994, 0.6275], ["N", 0.3485, 0.2019, 0.963], ["O", 0.3176, 0.1646, 0.6112], ["Mg", 0.5009, 0.8384, 0.628], ["Al", 0.5843, 0.0483, 0.7907], ["O", 0.3137, 0.6693, 0.9679], ["N", 0.6686, 0.9342, 0.7781], ["O", 0.371, 0.8649, 0.8738], ["N", 0.043, 0.6881, 0.9121], ["O", 0.7132, 0.7098, 0.6682], ["Mg", 0.1536, 0.6735, 0.945], ["O", 0.1899, 0.0122, 0.9185]]}, "structure_after_r2scan": {"lattice_angstrom": [[9.228, 5.328, 0.0], [-9.228, 5.328, 0.0], [0.0, 0.0, 47.534]], "sites_fractional": [["Si", 0.9976, 0.4996, 0.5759], ["Si", 0.1659, 0.8327, 0.5751], ["Si", 0.9974, 0.9992, 0.5684], ["Si", 0.1664, 0.335, 0.5782], ["Si", 0.3283, 0.666, 0.5787], ["Si", 0.3324, 0.1652, 0.5756], ["Si", 0.4971, 0.5016, 0.5785], ["Si", 0.6657, 0.8309, 0.5746], ["Si", 0.5016, 0.0018, 0.5774], ["Si", 0.6668, 0.3359, 0.5793], ["Si", 0.8315, 0.669, 0.5771], ["Si", 0.8332, 0.1683, 0.579], ["C", 0.1639, 0.6662, 0.5631], ["C", 0.3322, 0.9997, 0.563], ["C", 0.1657, 0.1683, 0.5639], ["C", 0.3299, 0.4994, 0.5642], ["C", 0.4981, 0.8323, 0.5635], ["C", 0.4983, 0.3334, 0.5643], ["C", 0.6647, 0.665, 0.5626], ["C", 0.832, 0.0016, 0.5629], ["C", 0.6682, 0.1694, 0.5641], ["C", 0.832, 0.5009, 0.5636], ["C", 0.0002, 0.834, 0.5623], ["C", 0.0005, 0.3331, 0.5643], ["Si", 0.1667, 0.6664, 0.5236], ["Si", 0.3342, 0.0001, 0.5235], ["Si", 0.1672, 0.168, 0.5228], ["Si", 0.3326, 0.5004, 0.5244], ["Si", 0.4989, 0.8323, 0.524], ["Si", 0.5007, 0.3335, 0.5243], ["Si", 0.6652, 0.665, 0.5236], ["Si", 0.8323, 0.0005, 0.5227], ["Si", 0.6673, 0.1679, 0.5245], ["Si", 0.8321, 0.4993, 0.5241], ["Si", 0.9997, 0.8325, 0.5224], ["Si", 0.0001, 0.3337, 0.5242], ["C", 0.1667, 0.5, 0.5104], ["C", 0.3333, 0.8333, 0.5104], ["C", 0.1667, 1.0, 0.5104], ["C", 0.3333, 0.3333, 0.5104], ["C", 0.5, 0.6667, 0.5104], ["C", 0.5, 0.1667, 0.5104], ["C", 0.6667, 0.5, 0.5104], ["C", 0.8333, 0.8333, 0.5104], ["C", 0.6667, 1.0, 0.5104], ["C", 0.8333, 0.3333, 0.5104], ["C", 0.0, 0.6667, 0.5104], ["C", 0.0, 0.1667, 0.5104], ["Si", 0.1667, 0.5, 0.4706], ["Si", 0.3333, 0.8333, 0.4706], ["Si", 0.1667, 1.0, 0.4706], ["Si", 0.3333, 0.3333, 0.4706], ["Si", 0.5, 0.6667, 0.4706], ["Si", 0.5, 0.1667, 0.4706], ["Si", 0.6667, 0.5, 0.4706], ["Si", 0.8333, 0.8333, 0.4706], ["Si", 0.6667, 1.0, 0.4706], ["Si", 0.8333, 0.3333, 0.4706], ["Si", 0.0, 0.6667, 0.4706], ["Si", 0.0, 0.1667, 0.4706], ["C", 0.1667, 0.6667, 0.4573], ["C", 0.3333, 0.0, 0.4573], ["C", 0.1667, 0.1667, 0.4573], ["C", 0.3333, 0.5, 0.4573], ["C", 0.5, 0.8333, 0.4573], ["C", 0.5, 0.3333, 0.4573], ["C", 0.6667, 0.6667, 0.4573], ["C", 0.8333, 0.0, 0.4573], ["C", 0.6667, 0.1667, 0.4573], ["C", 0.8333, 0.5, 0.4573], ["C", 0.0, 0.8333, 0.4573], ["C", 0.0, 0.3333, 0.4573], ["Si", 0.1667, 0.6667, 0.4176], ["Si", 0.3333, 0.0, 0.4176], ["Si", 0.1667, 0.1667, 0.4176], ["Si", 0.3333, 0.5, 0.4176], ["Si", 0.5, 0.8333, 0.4176], ["Si", 0.5, 0.3333, 0.4176], ["Si", 0.6667, 0.6667, 0.4176], ["Si", 0.8333, 0.0, 0.4176], ["Si", 0.6667, 0.1667, 0.4176], ["Si", 0.8333, 0.5, 0.4176], ["Si", 0.0, 0.8333, 0.4176], ["Si", 0.0, 0.3333, 0.4176], ["C", 1.0, 0.5, 0.4045], ["C", 0.1667, 0.8333, 0.4045], ["C", 0.0, 0.0, 0.4045], ["C", 0.1667, 0.3333, 0.4045], ["C", 0.3333, 0.6667, 0.4045], ["C", 0.3333, 0.1667, 0.4045], ["C", 0.5, 0.5, 0.4045], ["C", 0.6667, 0.8333, 0.4045], ["C", 0.5, 1.0, 0.4045], ["C", 0.6667, 0.3333, 0.4045], ["C", 0.8333, 0.6667, 0.4045], ["C", 0.8333, 0.1667, 0.4045], ["Si", 1.0, 0.5, 0.3646], ["Si", 0.1667, 0.8333, 0.3646], ["Si", 0.0, 0.0, 0.3646], ["Si", 0.1667, 0.3333, 0.3646], ["Si", 0.3333, 0.6667, 0.3646], ["Si", 0.3333, 0.1667, 0.3646], ["Si", 0.5, 0.5, 0.3646], ["Si", 0.6667, 0.8333, 0.3646], ["Si", 0.5, 1.0, 0.3646], ["Si", 0.6667, 0.3333, 0.3646], ["Si", 0.8333, 0.6667, 0.3646], ["Si", 0.8333, 0.1667, 0.3646], ["C", 0.1667, 0.6667, 0.3514], ["C", 0.3333, 0.0, 0.3514], ["C", 0.1667, 0.1667, 0.3514], ["C", 0.3333, 0.5, 0.3514], ["C", 0.5, 0.8333, 0.3514], ["C", 0.5, 0.3333, 0.3514], ["C", 0.6667, 0.6667, 0.3514], ["C", 0.8333, 0.0, 0.3514], ["C", 0.6667, 0.1667, 0.3514], ["C", 0.8333, 0.5, 0.3514], ["C", 0.0, 0.8333, 0.3514], ["C", 0.0, 0.3333, 0.3514], ["H", 0.1667, 0.6667, 0.3289], ["H", 0.3333, 0.0, 0.3289], ["H", 0.1667, 0.1667, 0.3289], ["H", 0.3333, 0.5, 0.3289], ["H", 0.5, 0.8333, 0.3289], ["H", 0.5, 0.3333, 0.3289], ["H", 0.6667, 0.6667, 0.3289], ["H", 0.8333, 0.0, 0.3289], ["H", 0.6667, 0.1667, 0.3289], ["H", 0.8333, 0.5, 0.3289], ["H", 0.0, 0.8333, 0.3289], ["H", 0.0, 0.3333, 0.3289], ["Si", 0.9973, 0.4948, 0.9998], ["Si", 0.1655, 0.8335, 0.0004], ["Si", 0.0046, 0.0005, 0.9999], ["Si", 0.1655, 0.3305, 0.0008], ["Si", 0.3287, 0.6668, 0.0022], ["Si", 0.3371, 0.1733, 0.9979], ["Si", 0.507, 0.5007, 0.0013], ["Si", 0.6645, 0.8301, 0.0011], ["Si", 0.498, 0.9974, 0.9969], ["Si", 0.6709, 0.3338, 0.0009], ["Si", 0.8347, 0.6672, 0.9985], ["Si", 0.8363, 0.1632, 0.0016], ["C", 0.162, 0.6643, 0.0136], ["C", 0.3342, 0.0014, 0.012], ["C", 0.1681, 0.1668, 0.0133], ["C", 0.3351, 0.4997, 0.0129], ["C", 0.4987, 0.8328, 0.0131], ["C", 0.5041, 0.3339, 0.0137], ["C", 0.6702, 0.6675, 0.0136], ["C", 0.8344, 0.9964, 0.0134], ["C", 0.6673, 0.1637, 0.0125], ["C", 0.8356, 0.5017, 0.0129], ["C", 0.9995, 0.8326, 0.0129], ["C", 0.0003, 0.3321, 0.0137], ["Si", 0.1652, 0.6662, 0.0532], ["Si", 0.3339, 0.0007, 0.0521], ["Si", 0.167, 0.1663, 0.0528], ["Si", 0.3337, 0.4996, 0.053], ["Si", 0.4997, 0.8339, 0.0529], ["Si", 0.5005, 0.333, 0.053], ["Si", 0.6678, 0.6668, 0.0531], ["Si", 0.8337, 0.9991, 0.0531], ["Si", 0.6659, 0.1654, 0.0526], ["Si", 0.834, 0.5009, 0.0528], ["Si", 0.9996, 0.8331, 0.0527], ["Si", 0.9999, 0.3332, 0.0533], ["C", 0.1667, 0.5, 0.0661], ["C", 0.3333, 0.8333, 0.0661], ["C", 0.1667, 1.0, 0.0661], ["C", 0.3333, 0.3333, 0.0661], ["C", 0.5, 0.6667, 0.0661], ["C", 0.5, 0.1667, 0.0661], ["C", 0.6667, 0.5, 0.0661], ["C", 0.8333, 0.8333, 0.0661], ["C", 0.6667, 1.0, 0.0661], ["C", 0.8333, 0.3333, 0.0661], ["C", 0.0, 0.6667, 0.0661], ["C", 0.0, 0.1667, 0.0661], ["Si", 0.1667, 0.5, 0.1059], ["Si", 0.3333, 0.8333, 0.1059], ["Si", 0.1667, 1.0, 0.1059], ["Si", 0.3333, 0.3333, 0.1059], ["Si", 0.5, 0.6667, 0.1059], ["Si", 0.5, 0.1667, 0.1059], ["Si", 0.6667, 0.5, 0.1059], ["Si", 0.8333, 0.8333, 0.1059], ["Si", 0.6667, 1.0, 0.1059], ["Si", 0.8333, 0.3333, 0.1059], ["Si", 0.0, 0.6667, 0.1059], ["Si", 0.0, 0.1667, 0.1059], ["C", 0.1667, 0.6667, 0.1192], ["C", 0.3333, 0.0, 0.1192], ["C", 0.1667, 0.1667, 0.1192], ["C", 0.3333, 0.5, 0.1192], ["C", 0.5, 0.8333, 0.1192], ["C", 0.5, 0.3333, 0.1192], ["C", 0.6667, 0.6667, 0.1192], ["C", 0.8333, 0.0, 0.1192], ["C", 0.6667, 0.1667, 0.1192], ["C", 0.8333, 0.5, 0.1192], ["C", 0.0, 0.8333, 0.1192], ["C", 0.0, 0.3333, 0.1192], ["Si", 0.1667, 0.6667, 0.1589], ["Si", 0.3333, 0.0, 0.1589], ["Si", 0.1667, 0.1667, 0.1589], ["Si", 0.3333, 0.5, 0.1589], ["Si", 0.5, 0.8333, 0.1589], ["Si", 0.5, 0.3333, 0.1589], ["Si", 0.6667, 0.6667, 0.1589], ["Si", 0.8333, 0.0, 0.1589], ["Si", 0.6667, 0.1667, 0.1589], ["Si", 0.8333, 0.5, 0.1589], ["Si", 0.0, 0.8333, 0.1589], ["Si", 0.0, 0.3333, 0.1589], ["C", 1.0, 0.5, 0.172], ["C", 0.1667, 0.8333, 0.172], ["C", 0.0, 0.0, 0.172], ["C", 0.1667, 0.3333, 0.172], ["C", 0.3333, 0.6667, 0.172], ["C", 0.3333, 0.1667, 0.172], ["C", 0.5, 0.5, 0.172], ["C", 0.6667, 0.8333, 0.172], ["C", 0.5, 1.0, 0.172], ["C", 0.6667, 0.3333, 0.172], ["C", 0.8333, 0.6667, 0.172], ["C", 0.8333, 0.1667, 0.172], ["Si", 1.0, 0.5, 0.2119], ["Si", 0.1667, 0.8333, 0.2119], ["Si", 0.0, 0.0, 0.2119], ["Si", 0.1667, 0.3333, 0.2119], ["Si", 0.3333, 0.6667, 0.2119], ["Si", 0.3333, 0.1667, 0.2119], ["Si", 0.5, 0.5, 0.2119], ["Si", 0.6667, 0.8333, 0.2119], ["Si", 0.5, 1.0, 0.2119], ["Si", 0.6667, 0.3333, 0.2119], ["Si", 0.8333, 0.6667, 0.2119], ["Si", 0.8333, 0.1667, 0.2119], ["C", 0.1667, 0.6667, 0.2251], ["C", 0.3333, 0.0, 0.2251], ["C", 0.1667, 0.1667, 0.2251], ["C", 0.3333, 0.5, 0.2251], ["C", 0.5, 0.8333, 0.2251], ["C", 0.5, 0.3333, 0.2251], ["C", 0.6667, 0.6667, 0.2251], ["C", 0.8333, 0.0, 0.2251], ["C", 0.6667, 0.1667, 0.2251], ["C", 0.8333, 0.5, 0.2251], ["C", 0.0, 0.8333, 0.2251], ["C", 0.0, 0.3333, 0.2251], ["H", 0.1667, 0.6667, 0.2477], ["H", 0.3333, 0.0, 0.2477], ["H", 0.1667, 0.1667, 0.2477], ["H", 0.3333, 0.5, 0.2477], ["H", 0.5, 0.8333, 0.2477], ["H", 0.5, 0.3333, 0.2477], ["H", 0.6667, 0.6667, 0.2477], ["H", 0.8333, 0.0, 0.2477], ["H", 0.6667, 0.1667, 0.2477], ["H", 0.8333, 0.5, 0.2477], ["H", 0.0, 0.8333, 0.2477], ["H", 0.0, 0.3333, 0.2477], ["O", 0.1792, 0.9449, 0.8541], ["Mg", 0.0906, 0.9546, 0.7384], ["N", 0.6689, 0.3432, 0.6156], ["O", 0.1588, 0.8283, 0.9657], ["O", 0.1665, 0.3248, 0.6142], ["Mg", 0.6579, 0.6715, 0.9383], ["Mg", 0.3151, 0.4404, 0.8984], ["Mg", 0.6872, 0.2686, 0.8911], ["O", 0.6339, 0.8441, 0.8573], ["O", 0.6266, 0.8806, 0.6586], ["O", 0.9325, 0.0777, 0.8601], ["Mg", 0.68, 0.2757, 0.7182], ["Mg", 0.9646, 0.289, 0.7029], ["N", 0.4908, 0.5298, 0.7242], ["O", 0.2348, 0.7452, 0.7131], ["Mg", 0.5583, 0.4632, 0.6843], ["O", 0.7318, 0.6177, 0.7642], ["Mg", 0.9686, 0.5415, 0.8771], ["Mg", 0.3702, 0.139, 0.8366], ["Mg", 0.6453, 0.5183, 0.877], ["N", 0.1215, 0.2676, 0.9076], ["Mg", 0.4196, 0.9428, 0.7198], ["O", 0.9972, 0.4968, 0.611], ["N", 0.1606, 0.3866, 0.7256], ["O", 0.0043, 0.6792, 0.6604], ["Mg", 0.2543, 0.8073, 0.8399], ["Mg", 0.2005, 0.8565, 0.8918], ["Mg", 0.8757, 0.1668, 0.827], ["Mg", 0.1901, 0.1738, 0.6386], ["Mg", 0.9966, 0.8302, 0.9354], ["O", 0.2657, 0.2589, 0.8405], ["O", 0.8736, 0.108, 0.6821], ["Mg", 0.5424, 0.729, 0.7452], ["Mg", 0.4864, 0.3299, 0.6287], ["N", 0.4498, 0.6345, 0.9204], ["O", 0.0447, 0.4263, 0.6696], ["Mg", 0.4002, 0.1471, 0.7611], ["O", 0.66, 0.8263, 0.9662], ["Mg", 0.188, 0.2271, 0.7983], ["Mg", 0.9508, 0.9846, 0.6839], ["Mg", 0.4688, 0.7128, 0.881], ["Mg", 0.7007, 0.7309, 0.8307], ["N", 0.8962, 0.7904, 0.8077], ["N", 0.8257, 0.2346, 0.7384], ["O", 0.5174, 0.5075, 0.9666], ["O", 0.5082, 0.5782, 0.8146], ["O", 0.6845, 0.3382, 0.9663], ["O", 0.543, 0.1373, 0.8617], ["Mg", 0.5614, 0.447, 0.7909], ["O", 0.6774, 0.8378, 0.6088], ["Mg", 0.1708, 0.1573, 0.9393], ["O", 0.4561, 0.5179, 0.8693], ["Mg", 0.3329, 0.5099, 0.6333], ["Mg", 0.8405, 0.5124, 0.9381], ["Mg", 0.4512, 0.7067, 0.7987], ["N", 0.0348, 0.061, 0.768], ["N", 0.317, 0.666, 0.6143], ["Al", 0.3748, 0.1256, 0.6863], ["O", 0.9994, 0.0008, 0.6442], ["O", 0.037, 0.3072, 0.8021], ["Al", 0.4343, 0.4248, 0.8381], ["O", 0.8236, 0.8535, 0.919], ["Mg", 0.1455, 0.6602, 0.632], ["Mg", 0.0086, 0.2434, 0.7585], ["Mg", 0.9777, 0.7723, 0.844], ["O", 0.1642, 0.3354, 0.9661], ["O", 0.9935, 0.4836, 0.9644], ["Mg", 0.1323, 0.1277, 0.8716], ["Mg", 0.5281, 0.3477, 0.9456], ["Mg", 0.812, 0.9956, 0.6359], ["N", 0.6879, 0.1557, 0.8087], ["Mg", 0.1406, 0.8243, 0.6894], ["Mg", 0.6651, 0.0249, 0.686], ["O", 0.0074, 0.0022, 0.9649], ["O", 0.5941, 0.3301, 0.7561], ["Mg", 0.0089, 0.8313, 0.6336], ["Mg", 0.4844, 0.8066, 0.946], ["Mg", 0.8369, 0.8992, 0.7804], ["Mg", 0.1978, 0.5627, 0.6946], ["N", 0.8547, 0.338, 0.8566], ["O", 0.2996, 0.0876, 0.7977], ["Al", 0.6329, 0.4945, 0.7378], ["N", 0.4934, 0.5043, 0.6138], ["O", 0.7991, 0.706, 0.8645], ["Mg", 0.5515, 0.7212, 0.6853], ["Mg", 0.2969, 0.3847, 0.6955], ["Mg", 0.6703, 0.6719, 0.6287], ["Al", 0.8988, 0.6617, 0.7819], ["O", 0.8452, 0.1569, 0.9668], ["Mg", 0.538, 0.9573, 0.852], ["O", 0.3537, 0.3626, 0.7749], ["N", 0.4978, 0.9927, 0.9603], ["Mg", 0.0006, 0.3353, 0.6329], ["Mg", 0.1021, 0.9387, 0.7934], ["Mg", 0.8068, 0.8844, 0.8793], ["Mg", 0.9376, 0.2323, 0.8844], ["O", 0.4912, 0.0162, 0.7586], ["Mg", 0.6888, 0.0235, 0.745], ["O", 0.8094, 0.2217, 0.916], ["Mg", 0.665, 0.1683, 0.6289], ["O", 0.419, 0.8608, 0.8154], ["O", 0.7215, 0.475, 0.7077], ["Mg", 0.8443, 0.5201, 0.6292], ["N", 0.8453, 0.6874, 0.6119], ["N", 0.3722, 0.2842, 0.6692], ["N", 0.4984, 0.002, 0.6126], ["O", 0.9802, 0.8487, 0.705], ["N", 0.5447, 0.1214, 0.6907], ["O", 0.8328, 0.6673, 0.9634], ["O", 0.3378, 0.6288, 0.7636], ["O", 0.2503, 0.9796, 0.664], ["Mg", 0.0001, 0.3122, 0.9415], ["Al", 0.6722, 0.2697, 0.8364], ["Mg", 0.9903, 0.459, 0.8197], ["O", 0.0744, 0.7799, 0.7644], ["O", 0.5773, 0.8712, 0.7161], ["O", 0.3585, 0.5667, 0.6735], ["Mg", 0.6838, 0.1699, 0.9493], ["N", 0.8393, 0.1653, 0.6146], ["N", 0.5724, 0.3707, 0.8316], ["O", 0.1607, 0.8335, 0.6101], ["Al", 0.3212, 0.4606, 0.7488], ["O", 0.8994, 0.4998, 0.788], ["Mg", 0.8515, 0.6576, 0.6882], ["Mg", 0.7641, 0.304, 0.7741], ["Mg", 0.3198, 0.0069, 0.9479], ["N", 0.6603, 0.4225, 0.9116], ["Mg", 0.1871, 0.6837, 0.7526], ["Mg", 0.8327, 0.9827, 0.948], ["O", 0.0647, 0.6423, 0.8417], ["O", 0.2924, 0.0548, 0.7219], ["Mg", 0.3436, 0.5072, 0.9536], ["Mg", 0.3291, 0.9939, 0.6274], ["N", 0.344, 0.1906, 0.9627], ["O", 0.3178, 0.1571, 0.6107], ["Mg", 0.5046, 0.833, 0.6262], ["Al", 0.5553, 0.9873, 0.7915], ["O", 0.3126, 0.6626, 0.9675], ["N", 0.6381, 0.8748, 0.7785], ["O", 0.3583, 0.819, 0.8748], ["N", 0.0328, 0.6646, 0.9125], ["O", 0.6877, 0.6542, 0.6697], ["Mg", 0.1467, 0.6601, 0.946], ["O", 0.1841, 0.9956, 0.9168]]}, "definitions": "The barrier for holes is the channel's valence edge less the insulator's, and that for electrons is the insulator's conduction edge less the channel's. By our own rule, the glass's valence edge passes over one filled level for every 20 anions, which in oxides usually puts it 0.2 to 0.7 eV under the highest, and with nitrogen can put it further. Its conduction edge passes over up to as many empty levels that are spread over fewer than ten atoms.", "run_times": ["r²SCAN and HSE06 on the channel's crystal (8 atoms): 8 s on 16 vCPUs (Intel Xeon).", "melt, quench and vibrations of the glass with PET-MAD, 6 runs (134 atoms): 2,423 to 3,754 s each on 4 vCPUs (AMD EPYC).", "r²SCAN relaxation of the glass in the DFT code, 6 runs (134 atoms): 87 to 410 s each on 16 vCPUs (AMD EPYC, Intel Xeon).", "levels of the glass in the DFT code, once with HSE06 and twice with dielectric-dependent PBE0, 6 runs (134 atoms): 438 to 1,055 s each on 16 vCPUs (Intel Xeon).", "melt and quench of the insulator on the channel with PET-MAD, 10 runs (312 atoms): 592 to 1,809 s each on 16 vCPUs (AMD EPYC, Intel Xeon).", "r²SCAN relaxation of the stack in the DFT code, 10 runs (408 atoms): 209 to 446 s each on 16 vCPUs (AMD EPYC, Intel Xeon)."]}